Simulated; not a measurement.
{"property": "adsorption energy beyond DFT", "adsorbate": "SiMe3(NMe2)", "adsorbate_name": "(dimethylamino)trimethylsilane", "adsorbate_formula": "C5H15NSi", "surface": "Ru(0001), with a full layer of H in fcc hollows", "series": ["Adsorption of trimethylsilyl compounds, Me3SiX, on Ru(0001), with a full layer of H in fcc hollows, changing the group X", "Adsorption of SiMe3(NMe2) on Ru(0001), changing how the surface is ended"], "definition": "The energy of the slab with one adsorbate, less those of the relaxed clean slab and the free adsorbate, so that a negative one means binding. It has no zero-point, thermal or spin–orbit term.", "slab": "The slab was cut from the bulk crystal, with 4 atomic layers. The lowest 2 are held at the bulk's places. Its cell has 64 Ru and 16 H, and one adsorbate on one side, which is 0.99 per nm².", "structures": "A value beyond DFT is from single points on r²SCAN+rVV10's lattice and structures, and not at its own minimum. The structure with the adsorbate is the lowest found in which it stays whole, from poses that learned potentials proposed. No atom of it is within bonding distance of the surface, and it has no ordinary hydrogen bond.", "methods": {"RPA": "Exact exchange and the RPA's correlation on PBEsol's orbitals, with PAW, cutoffs of 570 eV for the orbitals and 200 eV for the response, and the DFT code's own corrections for that cutoff and for the mesh. It takes the whole slab, without spin, in a cell 26 Å high, with a shifted 2×2 mesh, and the free adsorbate in a box. The slab has Fermi–Dirac smearing of 0.1 eV.", "the functionals": "Plane-wave PAW DFT, with a dipole correction and Gaussian smearing of 0.2 eV, extrapolated to none. r²SCAN+rVV10 relaxed the slabs at a cutoff of 570 eV with a shifted 2×2 mesh, and their energies are single points with a shifted 3×3 mesh. rev-vdW-DF2 and vdW-DF2 each relaxed the lowest structure and its references again, with no search of its own (so a looser form may be lower in it) and with the slab scaled to its own lattice, at 510 eV (570 for vdW-DF2). The free adsorbate is in a box, at Γ with 0.01 eV of smearing, relaxed from a conformer that the learned potential OrbMol chose. The DFT code's cutoffs are the middle of a smooth edge, and its single points have its search for lower electronic states. The slab's runs have no spin."}, "known_errors": {"beyond DFT": "This sort of face and adsorbate is unchecked against measurements. Against 16 measured energies of NH₃ and small organic molecules on Cu, Ag, Au and Pt, RPA erred by 0.12 eV (18%) on average, and missed our marks for changes between like cases; r²SCAN+rVV10 erred by 0.22 eV (31%) in the same cases. In tests of convergence alone, a finer mesh or a higher response cutoff moved the RPA by 0.01 eV (1%) on average.", "the functionals": "This sort of face wasn't checked against measurements. On others r²SCAN+rVV10 mostly bound small adsorbates too strongly, with mean errors of 23% for atoms, radicals and CO on bare metals, 31% for other molecules there and 41% on bare conducting compounds. Against the RPA on its own structures, on Cu, Ru, Mo and TiN, r²SCAN+rVV10 bound molecules more strongly by 0.42 eV on average (44%, in 38 cases), and atoms and radicals by 0.45 eV (12%, in 17). rev-vdW-DF2 did so by 21% and 13%. In 70 random cases, two searches that were at least as thorough as this one differed by over 0.05 eV in five (by up to 1.2 eV, or about 50%), and in a sixth only one of them found a minimum with the molecule whole. So a lower structure is missed in a few per cent or more. In 25 cases, 1.3 to 2 times the area moved the energy by 0.02 eV on average (1%), and 0.19 at most. On ten metallic faces two more held layers moved CO's and O's energies by 0.06 eV on average (2%), and by 0.13 at most."}, "adsorption_energy_eV": {"RPA": -0.43, "r²SCAN+rVV10": -0.71, "rev-vdW-DF2": -0.62, "vdW-DF2": -0.58}, "agreement": "All the methods agree on the sign.", "structure": {"about": "In Å, from the slab's nearest atom, with z along the outward normal.", "cell_ang": [[10.788, 0.0, 0.0], [-5.394, 9.343, 0.0], [0.0, 0.0, 28.0]], "adsorbate": ["Si 0.01 -2.75 3.47", "C -1.52 -3.71 3.00", "H -1.58 -3.86 1.92", "H -1.48 -4.70 3.47", "H -2.44 -3.23 3.33", "C 1.55 -3.69 3.02", "H 1.50 -4.70 3.45", "H 2.46 -3.22 3.40", "H 1.66 -3.80 1.94", "C -0.01 -2.45 5.32", "H 0.87 -1.88 5.64", "H 0.00 -3.39 5.87", "H -0.90 -1.90 5.63", "C -1.19 -0.40 2.74", "N 0.01 -1.22 2.61", "C 1.21 -0.40 2.73", "H -2.08 -1.00 2.55", "H -1.17 0.41 2.00", "H -1.28 0.07 3.73", "H 2.10 -1.00 2.54", "H 1.30 0.07 3.72", "H 1.19 0.41 1.99"], "nearest_atoms_of_the_slab": ["H 0.00 0.00 0.00", "H -2.71 -4.69 0.01", "H 2.71 -4.69 0.01", "H 1.37 -2.34 0.02", "H -1.37 -2.34 0.02", "H 2.70 -0.01 0.01", "H -2.70 -0.01 0.01", "H 0.00 -4.68 0.01", "H 1.35 2.33 0.02", "H -1.35 2.33 0.02", "Ru -1.35 -3.90 -1.02", "Ru 1.35 -3.90 -1.02", "Ru 1.35 0.77 -1.02", "Ru -1.35 0.77 -1.02", "H 4.04 -2.35 0.02", "H -4.04 -2.34 0.02", "Ru 0.00 -1.56 -1.00", "Ru 2.69 -1.57 -1.02", "Ru -2.70 -1.57 -1.02", "H -1.35 -7.01 0.02", "H 1.35 -7.01 0.02", "Ru 4.04 -3.90 -1.02", "Ru -4.05 -3.90 -1.02"]}, "run_times": ["the RPA on PBEsol's orbitals, in the DFT code, 2 runs (80 to 102 atoms): 214 to 235 s each on one H200.", "the RPA on PBEsol's orbitals, for the free adsorbate, in the DFT code (22 atoms): 42 s on one H200."]}